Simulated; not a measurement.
{"formula": "RbCeCuCl6", "space_group": "P-1", "property": "magnetic ground state among collinear orders", "method": {"name": "r²SCAN+rVV10", "program": "dft", "known_error": "On compounds of Ce, Yb and the actinides in our tests, it told rightly whether a magnet has a net moment or is an antiferromagnet in 29 of 41, and gave moments to 30 of 43 that have no magnetic order. Its competing phases and elements may have used any of our builds. Put on one zero, their energies agreed within 0.13 meV per atom in nine of ten, but about one magnetic run in fifty ended in another state."}, "notes": ["The moments are spins alone, and a site's is that within a sphere whose radius is about 0.4 of its atom's shortest bond.", "A label such as Cl3 counts that element's sites, in the structure's order.", "The polarisation is averaged over about 0.1 eV.", "r²SCAN leaves the 4f electron of trivalent Ce at the Fermi level, which can make an insulator a metal. A partly filled 4f shell has several states in r²SCAN, and a calculation can end in one that is up to 0.1 eV per atom above the lowest. r²SCAN binds monovalent Cu in halides too weakly against divalent Cu and the metal, by 0.3 to 0.5 eV for each Cu atom in our tests against measurement. So it makes the real CuCl, CuBr and CuI unstable, and halides with less Cu too stable.", "Without a U, r²SCAN+rVV10 can turn an insulating oxide or halide with moments into a metal.", "r²SCAN+rVV10 can give a metal moments that are too large, or that the real one lacks, and can choose the wrong order.", "The moment on Ce is the spin alone, without the orbital moment, which opposes the spin and is usually larger."], "caution": "Some of these results are doubtful; see the notes after them.", "structure": {"cell": {"a": 6.544, "b": 6.55, "c": 14.418, "alpha": 92.3, "beta": 93.02, "gamma": 115.34}, "sites": [["Rb", "1a", 0, 0, 0], ["Rb", "1b", 0, 0, 0.5], ["Ce", "2i", 0.3486, 0.6595, 0.2506], ["Cu", "2i", 0.295, 0.6736, 0.7596], ["Cl", "2i", 0.0032, 0.6056, 0.1304], ["Cl", "2i", 0.0098, 0.3251, 0.3346], ["Cl", "2i", 0.3231, 0.4131, 0.6496], ["Cl", "2i", 0.3434, 0.0062, 0.8454], ["Cl", "2i", 0.3954, 0.9885, 0.3722], ["Cl", "2i", 0.4169, 0.3441, 0.1415]], "relaxed_in": "r²SCAN+rVV10", "starting_structure": "a calculated one from the Alexandria database"}, "values": {"magnetic_order": "ferrimagnetic", "kind_of_order_is_decided_in_this_method": false, "net_moment_μB_per_formula_unit": 0.0, "site_moments_μB": {"Ce": 0.7, "Cu": -0.46, "Cl3": -0.05, "Cl2": -0.05, "Cl4": -0.05, "Cl6": -0.06}, "spin_polarisation_at_fermi_level_percent": 100, "whole_band_gap_of_the_insulating_spin_eV": 2.61, "list_of_orders": [{"order": "spins opposed in 2/3 of the Cu–Cu pairs at 6.58 Å, 2/3 of the Ce–Cu pairs at 3.80 Å and half at 7.36 Å (0.5 μB on Ce and 0.3 μB on Cu)", "energy_meV_per_magnetic_atom": -5.0}, {"order": "spins opposed in 2/3 of the Cu–Cu pairs at 6.58 Å, 2/3 of the Ce–Cu pairs at 3.80 Å and none at 7.36 Å (0.5 μB on Ce and 0.3 μB on Cu)", "energy_meV_per_magnetic_atom": -1.3}, {"order": "spins opposed in 2/3 of the Cu–Cu pairs at 6.58 Å, 2/3 of the Ce–Cu pairs at 3.80 Å and all at 7.36 Å (0.5 μB on Ce and 0.3 μB on Cu)", "energy_meV_per_magnetic_atom": -1.3}, {"order": "the ground state's order (spins opposed in none of the Cu–Cu pairs at 6.58 Å, all of the Ce–Cu pairs at 3.80 Å and all at 7.36 Å)", "energy_meV_per_magnetic_atom": 0}]}, "ground_state": {"method": "r²SCAN+rVV10", "program": "dft", "energy_above_hull_meV_per_atom": 83}, "notes_on_the_results": {"notes": ["Another order lies about as low in the rougher runs, and the net moment is small, so the kind of order isn't decided.", "By their coarse meshes of k-points, the list's energies can be several meV off.", "The crystal's relaxation began in space group P-31c with 18 atoms in the primitive cell, and didn't keep that symmetry.", "Spins are opposed in all of the Ce–Cu pairs at 3.82 Å and in all at 3.99 Å.", "This is the lowest state found from 14 collinear starts. The list's distances and energies, per Ce or Cu atom, are from rougher runs with fewer k-points, on the structure to which parallel spins first relaxed. The differences below zero are too small for those runs to tell, and the lowest had no final run. Some spins of a parallel start turned over by themselves, so there is no relaxed parallel state to compare with. The list leaves out further states, from +2.4 up.", "The state that parallel spins led to gains 70 meV per Ce or Cu atom by a distortion that changes the crystal's symmetry, to which an opposed order led. Much of that gain may come from another filling of the f orbitals, and not from the atoms' moves.", "The ground state's Fermi level lies less than 0.1 eV above a gap of about 0.9 eV, with 2 electrons between them for every 18 atoms, and less than 0.1 eV below a gap of about 0.9 eV, with 2 holes between them for every 18 atoms. It is a half-metal, with its gap in the spin of the negative moments."]}}